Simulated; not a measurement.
{"formula": "BaGdCuSe3", "space_group": "Cmcm", "property": "Mössbauer parameters", "of": {"nucleus": "155Gd"}, "method": {"name": "r²SCAN+rVV10", "program": "dft", "known_error": "In our tests its isomer shifts missed 17 measured ones by 0.02 mm/s on average, of a range of 0.7."}, "notes": ["The parameters are for atoms at rest. Velocities are for the γ ray of 86.5 keV. The coupling is eQVzz, for the ground level's tabulated quadrupole moment Q of +1270 mb (Stone, IAEA, INDC(NDS)-0833, 2021).", "The isomer shift is against a source in SmPd₃, from the density at the nucleus by a straight line that is fitted to the measured shifts of 17 sites. Thirteen of those sites are in closely related silicides, and none is in an oxide. In our tests on three metals, Vzz was 0.4 to 1.6 times the measured one.", "Spin–orbit coupling is left out, which can move the gradients at and beside Gd. In our tests it moved some heavy elements' by next to nothing, and Bi's in Bi₂Se₃ by over half.", "The gradients are those of the magnetic state, whose order, uneven filling of the orbitals or slight distortion can give a site a gradient or an asymmetry that the structure's symmetry forbids.", "The remaining notes are on the crystal's structure and ground state.", "The gap in r²SCAN+rVV10 is typically 20 to 30% too narrow, by our tests.", "r²SCAN+rVV10 can choose the wrong magnetic order, or give one to a crystal that really has none."], "values": {"sites": {"Gd": {"isomer_shift_mm_per_s": 0.55, "quadrupole_coupling_mm_per_s": 1.08, "Vzz_1e21_V_per_m2": 2.46, "asymmetry": 0.48, "Vzz_axis": "at 90° to its shortest bond (to Se)"}}}, "structure": {"cell": {"a": 4.17, "b": 13.912, "c": 10.673}, "sites": [["Ba", "4c", 0, 0.2541, 0.25], ["Gd", "4a", 0, 0, 0], ["Cu", "4c", 0, 0.5328, 0.25], ["Se", "4c", 0, 0.9319, 0.25], ["Se", "8f", 0, 0.3641, 0.5638]], "relaxed_in": "r²SCAN+rVV10", "starting_structure": "a measured one from the Crystallography Open Database"}, "ground_state": {"method": "r²SCAN+rVV10", "program": "dft", "energy_above_hull_meV_per_atom": 0, "magnetic_order": "antiferromagnetic"}, "notes_on_the_results": {"notes": ["No hyperfine field is given, since in our tests at Eu and Gd its contact part was 3 to 8 times the whole measured field."]}, "run_times": {"this_property": ["r²SCAN+rVV10 single point with electric field gradients (24 atoms, 72 k-points, spin-polarised): 70 s on 16 vCPUs (AMD EPYC)."]}}